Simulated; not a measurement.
{"material": "amorphous SiO₂/largely crystalline HfO₂ with an oxide layer of 50% Be and 50% P, at 3.6×10¹⁴ cations/cm²", "family": "thinner and thicker dipole layers between amorphous silica and largely crystalline hafnia", "design": {"dopant": "P", "codopant": "Be", "share": 50, "cations": 4}, "added_cations_1e14_per_cm2": {"Be": 1.81, "P": 1.81}, "method": "Learned potentials made this structure. NEP89 quenched the two films, and PET-MAD relaxed them, and then, with every mass set to 25 u, melted the middle of the stack at 5000 K, held it at 3200 K for 4.5 ps, cooled it to 1400 K in 9 ps and then to 100 K, and relaxed it. r²SCAN at 500 eV (PAW, Γ point, dipole correction) then relaxed it for up to 12 steps, towards 0.12 eV/Å. Atoms tagged 0 stayed where the potentials put them, and those tagged 2 moved as one body. The undoped stacks' and crystalline oxides' values were calculated beforehand in the DFT code, with the same PAW files. A threshold shift is the vacuum step of a blank, which is the same stack with a layer of HfO₂, less this stack's. In trials with P alone, at eight cations a cell, no chain of bonds joined the silica to the hafnia in 3 of 16 cells. The shift of such a cell is that of two separate faces with the oxide between them, and not of a bonded gate stack. The blank's layer has as many cations as this one. What HSE06 adds to the blank is taken from a blank with eight. No cell was tested for whether bonds still join the silica to the hafnia.", "check_against_measurements": "At this dose the method failed its check. With La, Al and Y, mean shifts from the blank were 0.165 V off, where predicting no shift gives 0.166, though the three came out in the measured order. From the stack with no layer, which wasn't the check's zero, they were 0.05 V off. The measured values were interpolated or scaled from other doses, and the other elements and quantities are unchecked at this one. No measured shift was compared for Be. No measured shift was compared for P.", "limits": "There is no silicon channel, gate metal or fixed charge, and the layer was put at the interface by hand. The potentials have no explicit long-range electrostatics. PET-MAD's energies favour large dipoles more than r²SCAN's do, so it probably exaggerates differences between layers. The slab's free faces can set its gap. The melt's height is fixed by an assumed volume for each oxide, which the added thickness mostly repeats.", "note": "This is one small glass. Its step scatters from glass to glass by 0.6 to 1.2 V, depending on the layer, so only the mean of many is a prediction. A state's shares are as the DFT code divides it among the atoms, and another division would give other shares.", "zero_of_the_shifts": "The blank only adds HfO₂ to HfO₂, which should shift nothing, yet its vacuum step lies 0.21 ± 0.05 V from that of the stack with no layer, for an unknown cause. So the zero of these shifts is unsure by about that much, and those from the blank were mostly more negative than the measured ones. This layer's mean shift is negative from the blank and positive from the stack with no layer, so the calculation doesn't show which way it moves a threshold.", "threshold_shift_of_all_cells_V": {"mean": -0.17, "standard_error": 0.089, "cells": 127, "mean_from_the_stack_with_no_layer": 0.041}, "r2SCAN": {"vacuum_step_hafnia_less_silica_eV": -0.467, "slab_gap_eV": 4.4, "highest_filled_state_shares": {"O": 0.95, "Si": 0.0, "Hf": 0.05, "Be": 0.0, "P": 0.0}, "lowest_empty_state_shares": {"O": 0.7, "Si": 0.2, "Hf": 0.08, "Be": 0.02, "P": 0.0}, "threshold_shift_V": -0.652, "largest_force_left_eV_per_angstrom": 0.076, "dopants": {"Be": {"effective_coordination_number": 2.86, "oxygen_bond_angstrom": 1.549, "share_of_its_oxygens_on_Si": 0.4, "share_of_its_oxygens_on_Hf": 0.8}, "P": {"effective_coordination_number": 3.99, "oxygen_bond_angstrom": 1.545, "share_of_its_oxygens_on_Si": 0.0, "share_of_its_oxygens_on_Hf": 1.0}}, "Si_O_Si_bridges": 48, "oxygens_on_one_Si": 1, "O_O_bonds": 0}, "HSE06_on_that_structure": {"vacuum_step_hafnia_less_silica_eV": -0.489, "slab_gap_eV": 5.392}, "structure_from_the_learned_potentials": {"cell_angstrom": [10.5, 10.5, 28.0], "elements": "O O O O Si O O Si O O O Si O O Si O O Si O O O O O O O O O O Si O Si O Si O O Si O Si O O O O Si O Si O O Si O O Si Si Si O O Si O O O O O Si Si O Si Si O Si Si Si O O O O O O O O O O O Hf Hf O Hf Hf O O O O O O O O O O O O O Hf O Hf O Hf O O O Hf O O O O Hf O O O O O Hf O Hf O Hf Hf Hf Hf Hf Hf Hf Hf O O O Hf Hf O O Hf O O O Hf O Hf O Be O O O P Be O O O P", "tags": "10111101010011110011001101001001100010001001010101010111000000010100100111211111222121211122212122222212121112221111221211211111212212222222111211111111111", "positions_angstrom": [[1.177, 2.011, 9.908], [8.316, 8.392, 5.532], [4.968, 3.836, 11.805], [1.473, 0.46, 12.021], [1.306, 1.987, 11.505], [8.785, 4.742, 12.305], [6.318, 6.711, 5.354], [4.396, 2.306, 12.002], [1.421, 1.264, 5.608], [6.62, 0.569, 10.219], [6.534, 1.057, 6.032], [5.37, 5.598, 6.045], [4.671, 9.271, 10.418], [4.407, 5.032, 9.583], [8.711, 8.843, 11.567], [10.492, 2.655, 12.189], [9.181, 1.003, 5.674], [1.27, 0.757, 8.904], [8.02, 10.139, 12.266], [7.992, 2.255, 11.745], [0.269, 9.429, 5.808], [5.67, 9.144, 5.84], [8.212, 7.442, 12.23], [3.283, 7.401, 9.261], [2.613, 5.385, 7.648], [6.683, 5.604, 11.011], [7.86, 4.992, 8.21], [8.038, 2.604, 7.39], [5.102, 5.277, 11.023], [3.978, 0.631, 5.808], [2.709, 4.539, 6.264], [9.127, 6.175, 10.155], [3.734, 7.966, 10.726], [3.137, 3.019, 6.562], [5.168, 0.045, 8.106], [8.206, 8.943, 8.432], [1.238, 9.864, 9.708], [0.126, 0.5, 6.191], [1.202, 4.577, 5.672], [2.591, 0.856, 7.978], [2.607, 2.825, 12.014], [9.595, 8.329, 7.854], [6.825, 8.054, 6.115], [4.42, 6.706, 11.524], [2.78, 1.459, 6.477], [4.245, 1.394, 10.585], [8.992, 4.563, 5.87], [8.171, 6.014, 11.472], [10.44, 6.802, 5.88], [5.828, 1.221, 12.625], [10.389, 5.257, 6.353], [1.237, 9.517, 11.297], [3.793, 6.082, 8.489], [10.317, 8.903, 11.726], [9.38, 3.624, 9.982], [7.156, 0.89, 11.708], [3.939, 5.173, 5.377], [8.042, 10.459, 7.867], [7.034, 8.044, 7.744], [0.086, 0.824, 7.803], [4.993, 6.322, 7.446], [9.786, 8.22, 6.238], [7.77, 4.099, 6.86], [8.238, 8.873, 10.024], [9.235, 4.966, 9.079], [5.104, 0.204, 9.752], [6.305, 4.276, 6.202], [5.329, 0.082, 6.483], [9.152, 3.339, 11.56], [7.97, 1.132, 6.755], [10.423, 5.112, 7.987], [2.44, 8.476, 11.571], [4.185, 5.473, 17.021], [9.816, 3.614, 15.494], [5.739, 7.076, 22.592], [9.829, 7.186, 19.006], [4.673, 3.492, 19.014], [5.339, 1.47, 16.364], [1.811, 0.975, 16.416], [4.031, 2.179, 13.672], [8.501, 1.824, 20.83], [1.781, 8.821, 22.218], [4.368, 0.072, 21.119], [4.947, 0.092, 18.912], [9.615, 3.574, 21.119], [5.499, 5.322, 18.461], [5.779, 5.319, 20.636], [9.389, 5.505, 17.171], [4.82, 8.388, 16.743], [6.819, 4.108, 17.529], [8.18, 7.07, 22.645], [2.929, 0.072, 22.643], [3.252, 5.323, 20.831], [10.138, 1.82, 17.223], [0.488, 7.074, 22.59], [1.51, 3.125, 14.538], [5.739, 3.572, 22.594], [0.531, 8.82, 20.633], [2.929, 3.572, 22.646], [1.78, 5.322, 22.218], [8.18, 0.071, 22.643], [7.033, 8.821, 22.22], [3.355, 10.242, 14.829], [1.781, 1.82, 22.219], [1.818, 6.982, 18.179], [0.529, 5.323, 20.632], [9.92, 0.038, 18.984], [0.802, 8.799, 18.494], [4.489, 7.11, 19.083], [3.252, 1.823, 20.83], [8.503, 8.821, 20.829], [8.5, 5.323, 20.828], [8.456, 7.304, 17.352], [9.65, 3.732, 19.009], [1.655, 3.571, 18.366], [6.935, 6.88, 18.525], [8.18, 3.574, 22.646], [5.779, 1.814, 20.637], [0.059, 1.691, 15.244], [0.529, 1.813, 20.634], [2.931, 6.75, 16.403], [7.357, 9.256, 17.662], [7.032, 1.82, 22.221], [5.669, 8.681, 18.581], [5.097, 0.645, 14.672], [0.613, 5.279, 18.429], [1.102, 1.63, 18.628], [8.693, 3.526, 17.294], [4.366, 3.573, 21.123], [5.688, 1.888, 18.325], [2.929, 7.072, 22.644], [5.78, 8.82, 20.636], [1.992, 10.388, 18.806], [9.618, 0.073, 21.117], [7.032, 5.322, 22.221], [3.252, 8.822, 20.829], [0.489, 3.574, 22.588], [4.367, 7.074, 21.12], [5.739, 0.073, 22.592], [0.488, 0.072, 22.59], [7.645, 1.696, 18.016], [8.735, 0.127, 17.266], [9.841, 8.832, 16.995], [9.617, 7.073, 21.117], [2.004, 8.88, 16.411], [2.649, 2.848, 13.651], [8.797, 0.79, 15.363], [4.434, 7.132, 14.783], [5.893, 9.273, 14.644], [5.566, 7.953, 15.416], [0.763, 4.293, 15.305], [1.459, 5.49, 15.981], [0.862, 10.301, 14.577], [6.894, 7.25, 15.739], [2.013, 10.172, 15.575]]}, "structure_after_r2SCAN": {"cell_angstrom": [10.5, 10.5, 28.0], "elements": "O O O O Si O O Si O O O Si O O Si O O Si O O O O O O O O O O Si O Si O Si O O Si O Si O O O O Si O Si O O Si O O Si Si Si O O Si O O O O O Si Si O Si Si O Si Si Si O O O O O O O O O O O Hf Hf O Hf Hf O O O O O O O O O O O O O Hf O Hf O Hf O O O Hf O O O O Hf O O O O O Hf O Hf O Hf Hf Hf Hf Hf Hf Hf Hf O O O Hf Hf O O Hf O O O Hf O Hf O Be O O O P Be O O O P", "tags": "10111101010011110011001101001001100010001001010101010111000000010100100111211111222121211122212122222212121112221111221211211111212212222222111211111111111", "positions_angstrom": [[1.183, 2.021, 9.89], [8.316, 8.392, 5.532], [5.014, 3.859, 11.764], [1.542, 0.49, 11.986], [1.343, 2.015, 11.487], [8.775, 4.73, 12.282], [6.318, 6.711, 5.354], [4.419, 2.34, 11.98], [1.421, 1.264, 5.608], [6.614, 0.58, 10.201], [6.534, 1.057, 6.032], [5.37, 5.598, 6.045], [4.657, 9.285, 10.42], [4.419, 5.041, 9.572], [8.701, 8.856, 11.574], [10.52, 2.673, 12.162], [9.181, 1.003, 5.674], [1.27, 0.757, 8.904], [7.961, 10.125, 12.264], [8.033, 2.223, 11.714], [0.269, 9.429, 5.808], [5.67, 9.144, 5.84], [8.25, 7.44, 12.235], [3.29, 7.408, 9.25], [2.613, 5.385, 7.648], [6.692, 5.657, 10.986], [7.86, 4.992, 8.21], [8.038, 2.604, 7.39], [5.118, 5.303, 11.007], [3.978, 0.631, 5.808], [2.709, 4.539, 6.264], [9.14, 6.177, 10.146], [3.725, 7.976, 10.72], [3.137, 3.019, 6.562], [5.168, 0.045, 8.106], [8.206, 8.943, 8.432], [1.23, 9.866, 9.702], [0.126, 0.5, 6.191], [1.202, 4.577, 5.672], [2.591, 0.856, 7.978], [2.632, 2.878, 11.968], [9.595, 8.329, 7.854], [6.825, 8.054, 6.115], [4.411, 6.716, 11.511], [2.78, 1.459, 6.477], [4.24, 1.411, 10.566], [8.992, 4.563, 5.87], [8.184, 6.022, 11.465], [10.44, 6.802, 5.88], [5.819, 1.277, 12.587], [10.389, 5.257, 6.353], [1.242, 9.544, 11.299], [3.793, 6.082, 8.489], [10.302, 8.984, 11.732], [9.387, 3.622, 9.966], [7.143, 0.896, 11.694], [3.939, 5.173, 5.377], [8.042, 10.459, 7.867], [7.034, 8.044, 7.744], [0.086, 0.824, 7.803], [4.993, 6.322, 7.446], [9.786, 8.22, 6.238], [7.77, 4.099, 6.86], [8.238, 8.872, 10.023], [9.235, 4.966, 9.079], [5.095, 0.215, 9.752], [6.305, 4.276, 6.202], [5.329, 0.082, 6.483], [9.165, 3.333, 11.545], [7.97, 1.132, 6.755], [10.423, 5.112, 7.987], [2.422, 8.472, 11.561], [4.143, 5.585, 16.934], [9.801, 3.736, 15.418], [5.681, 7.19, 22.536], [9.756, 7.312, 18.95], [4.619, 3.606, 18.956], [5.312, 1.536, 16.341], [1.755, 1.079, 16.368], [4.043, 2.275, 13.646], [8.443, 1.938, 20.774], [1.723, 8.935, 22.162], [4.31, 0.186, 21.063], [4.904, 0.205, 18.864], [9.557, 3.688, 21.063], [5.438, 5.428, 18.393], [5.721, 5.433, 20.58], [9.358, 5.621, 17.108], [4.786, 8.522, 16.666], [6.767, 4.214, 17.466], [8.123, 7.184, 22.588], [2.871, 0.186, 22.587], [3.194, 5.437, 20.775], [10.078, 1.934, 17.154], [0.43, 7.188, 22.534], [1.505, 3.222, 14.467], [5.681, 3.686, 22.538], [0.473, 8.934, 20.577], [2.871, 3.686, 22.59], [1.722, 5.436, 22.162], [8.122, 0.185, 22.587], [6.975, 8.935, 22.164], [3.316, 10.36, 14.789], [1.723, 1.934, 22.163], [1.734, 7.074, 18.092], [0.471, 5.437, 20.576], [9.866, 0.163, 18.919], [0.746, 8.908, 18.437], [4.428, 7.225, 19.008], [3.194, 1.937, 20.774], [8.445, 8.935, 20.773], [8.442, 5.437, 20.772], [8.412, 7.415, 17.296], [9.564, 3.841, 18.949], [1.565, 3.692, 18.289], [6.878, 6.992, 18.451], [8.122, 3.688, 22.59], [5.721, 1.928, 20.58], [0.018, 1.816, 15.188], [0.471, 1.927, 20.578], [2.878, 6.855, 16.321], [7.311, 9.364, 17.603], [6.974, 1.934, 22.164], [5.618, 8.793, 18.522], [5.067, 0.733, 14.658], [0.537, 5.388, 18.409], [1.023, 1.734, 18.577], [8.64, 3.641, 17.218], [4.308, 3.687, 21.067], [5.657, 2.004, 18.305], [2.871, 7.186, 22.588], [5.722, 8.934, 20.58], [1.927, 10.5, 18.751], [9.56, 0.187, 21.061], [6.974, 5.436, 22.165], [3.194, 8.936, 20.773], [0.431, 3.688, 22.532], [4.309, 7.188, 21.064], [5.681, 0.187, 22.536], [0.43, 0.186, 22.534], [7.604, 1.809, 17.966], [8.679, 0.24, 17.201], [9.792, 8.952, 16.934], [9.559, 7.187, 21.061], [1.951, 8.994, 16.342], [2.669, 2.961, 13.617], [8.746, 0.926, 15.296], [4.388, 7.26, 14.702], [5.858, 9.371, 14.55], [5.521, 8.069, 15.346], [0.749, 4.404, 15.196], [1.447, 5.638, 15.778], [0.83, 10.421, 14.504], [6.844, 7.361, 15.665], [1.964, 10.289, 15.52]]}, "run_times": ["melt and quench of 2 cells with the learned potential PET-MAD, 64 runs (155 atoms): 3,953 to 5,178 s each on 4 vCPUs (AMD EPYC).", "r²SCAN relaxation, 128 runs (155 atoms): 99 to 904 s each on 16 vCPUs (AMD EPYC, Intel Xeon).", "HSE06 single point, 3 runs (155 atoms): 358 to 512 s each on 16 vCPUs (AMD EPYC)."]}